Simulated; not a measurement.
{"material": "amorphous Ta₇₆Lu₁₃Sc₁₁ oxide", "family": "amorphous high-κ oxides", "design": {"base": "Ta", "second": "Lu", "second_percent": 13, "third": "Sc", "third_percent": 11, "fourth": null, "fourth_percent": 0, "nitrogen": 0}, "nominal_atomic_percent": {"Lu": 3.99, "O": 69.33, "Sc": 3.37, "Ta": 23.31}, "method": "One cell of this glass, which learned potentials quenched from the melt and DFT then relaxed. One cell's values scatter about the glass's. Springs kept the hot anions from pairing. So fast a quench leaves more disorder than a real glass has, and the composition may really crystallise or unmix. VASP then calculated the cells in r²SCAN+rVV10 at one k-point, without spin. A cell counts as relaxed if no force is over 0.15 eV/Å. A learned potential proposes how the ions follow a strain or a field, and directions in which it slides are pinned. That can leave one cell's modulus a fifth too high. The moduli are Voigt's averages, an upper bound. Neighbours are counted within 1.32 times the cation's usual distance to its three nearest anions, and their means are over the cations. The mean bond length averages each kind of bond's median. The formation energy is from the elements' crystals and molecules, whose runs had their own cutoff and k-meshes, with no correction. The electrons' responses are plain r²SCAN's. The spectrum is of independent electrons on a finer mesh, with the empty bands raised by HSE06's shift. Tauc's line is fitted where α is 30,000 to 200,000 per cm, and no gap is given where it ends well below the cells' lowest transitions. The index is at 633 nm, from ε∞ in a finite field, with that spectrum's dispersion.", "check_against_measurements": {"summary": "Against measurements on dense films and bulk glasses of oxides and oxynitrides, this method's mean error, and its root-mean-square error in a change, were: density 1% low and 5% (45 cases); Young's modulus 18% low and 21% (29 cases); index 1% high and 3% (34 cases); dielectric constant κ 3% low and 37% (76 cases); Tauc gap 13% low and 23% (31 cases, and 1 with no value). Over amorphous materials of all sorts, they were 1% high and 2% for 50 bond lengths, and 1% high and 13% for 53 coordination numbers. No formation energy or thermal conductivity was compared.", "properties": {"density": {"bar": "met", "least_change_taken_as_resolved": "12%"}, "Young's modulus": {"bar": "missed, with an error in a change of 21% (23% among films), against a bar of 11% and 64% for predicting no change", "least_change_taken_as_resolved": "26%"}, "refractive index": {"bar": "missed, with an error in a change of 4.1% among films, against a bar of 3.5% and 19% for predicting no change", "least_change_taken_as_resolved": "7%"}, "dielectric constant κ": {"bar": "missed, with an error in a change of 37% (45% among films), against a bar of 15% and 90% for predicting no change", "least_change_taken_as_resolved": "57%"}, "Tauc gap": {"bar": "missed, with an error in a change of 23%, against a bar of 9% and 39% for predicting no change", "least_change_taken_as_resolved": "26%"}, "mean bond length": {"bar": "missed, with an error in a change of 2.7% among films, against a bar of 2% and 22% for predicting no change", "least_change_taken_as_resolved": "4%"}, "mean coordination number": {"bar": "missed, with an error in a change of 13% (15% among films), against a bar of 10% and 69% for predicting no change", "least_change_taken_as_resolved": "17%"}}}, "atoms_in_the_cell": {"Lu": 4, "O": 68, "Sc": 3, "Ta": 23}, "density_g_per_cm3": 7.123, "youngs_modulus_gpa": 101.178, "mean_coordination": 5.7, "mean_bond_length_angstrom": 2.02, "formation_energy_ev_per_atom": -3.193, "static_dielectric_constant": 15.373, "refractive_index": 2.029, "tauc_gap_ev": 4.73, "bulk_modulus_gpa": 76.34, "shear_modulus_gpa": 39.55, "electronic_dielectric_constant": 3.959, "hse06_gap_between_levels_at_gamma_ev": 4.526, "failures": [], "structure_from_the_learned_potential": {"cubic_cell_side_angstrom": 11.284, "positions_angstrom": {"Lu": [[3.627, 0.361, 6.745], [9.211, 8.101, 6.164], [5.655, 2.675, 4.846], [8.887, 0.297, 8.105]], "O": [[11.171, 8.966, 4.791], [2.756, 8.79, 0.496], [4.302, 4.397, 5.201], [1.678, 10.731, 6.178], [0.337, 4.95, 7.418], [1.332, 3.59, 10.596], [8.086, 3.28, 0.953], [9.702, 2.869, 3.534], [11.106, 7.654, 7.144], [10.728, 5.874, 4.368], [1.183, 6.142, 0.842], [0.294, 3.45, 1.697], [2.421, 1.12, 8.266], [8.459, 5.36, 2.83], [0.785, 2.831, 4.596], [3.191, 10.257, 3.264], [8.31, 5.936, 5.827], [10.298, 7.607, 1.846], [2.16, 8.006, 9.014], [6.207, 5.1, 0.627], [8.962, 4.887, 8.413], [1.837, 1.469, 2.563], [2.644, 6.465, 6.703], [5.397, 0.574, 4.009], [7.808, 7.644, 7.793], [9.05, 8.031, 3.908], [6.533, 5.816, 9.426], [6.716, 9.349, 2.922], [0.346, 2.628, 8.431], [10.056, 1.1, 1.294], [8.016, 0.099, 4.605], [9.083, 9.921, 1.294], [10.897, 8.942, 10.678], [7.708, 7.251, 1.055], [0.582, 10.199, 1.781], [4.221, 2.783, 3.176], [0.775, 0.384, 10.644], [4.412, 6.907, 10.55], [2.246, 3.705, 6.343], [4.422, 0.559, 1.375], [3.95, 4.982, 8.646], [0.329, 6.158, 9.582], [9.508, 5.508, 11.144], [7.689, 1.638, 6.827], [3.128, 1.507, 4.955], [9.377, 0.052, 10.241], [3.372, 1.697, 10.657], [10.816, 0.445, 4.051], [5.036, 2.001, 6.714], [10.595, 1.235, 6.517], [5.552, 6.725, 6.857], [4.695, 8.796, 8.405], [7.256, 10.194, 8.154], [9.946, 2.807, 10.436], [5.328, 0.807, 8.849], [9.846, 10.093, 6.805], [6.292, 4.187, 7.249], [7.592, 3.421, 4.688], [5.631, 3.258, 9.764], [2.293, 4.523, 2.958], [5.25, 10.181, 6.113], [6.772, 0.933, 0.083], [7.227, 8.878, 5.602], [4.627, 10.109, 10.61], [1.591, 7.729, 3.078], [9.922, 3.664, 5.941], [7.88, 1.923, 9.274], [3.612, 4.475, 0.348]], "Sc": [[10.672, 4.324, 9.413], [9.009, 1.789, 5.215], [10.897, 7.001, 11.228]], "Ta": [[8.037, 5.186, 1.006], [4.21, 5.443, 6.869], [1.695, 1.8, 9.804], [1.83, 4.471, 1.05], [10.633, 10.572, 0.171], [3.695, 8.46, 10.008], [11.118, 1.949, 2.716], [6.274, 8.906, 7.353], [0.4, 3.198, 6.604], [1.11, 6.713, 7.928], [7.447, 5.694, 7.828], [5.01, 4.936, 10.414], [8.972, 4.71, 4.576], [11.243, 10.776, 5.65], [8.309, 8.532, 2.203], [2.671, 3.375, 4.431], [3.626, 0.93, 2.968], [8.606, 1.799, 11.139], [6.321, 2.338, 8.13], [2.11, 9.263, 2.137], [5.019, 0.627, 10.76], [6.517, 10.376, 4.524], [11.015, 7.503, 3.578]]}}, "structure_relaxed_by_dft": {"cubic_cell_side_angstrom": 11.236, "positions_angstrom": {"Lu": [[3.668, 0.594, 6.748], [9.209, 8.086, 6.24], [5.76, 2.637, 4.468], [9.284, 0.594, 8.221]], "O": [[0.016, 8.924, 4.792], [2.84, 8.71, 0.461], [4.442, 4.316, 5.028], [1.82, 10.682, 6.258], [0.61, 4.704, 7.656], [1.173, 3.579, 10.46], [7.918, 3.169, 1.232], [9.736, 2.918, 3.581], [11.108, 7.418, 7.015], [10.785, 5.767, 4.36], [1.117, 6.133, 0.786], [0.287, 3.386, 1.66], [1.974, 1.835, 7.712], [8.38, 5.318, 2.963], [0.882, 2.796, 4.648], [3.212, 10.208, 3.157], [8.331, 5.965, 5.887], [10.241, 7.528, 1.911], [2.178, 7.962, 8.967], [6.081, 4.972, 0.683], [8.872, 4.999, 8.357], [1.759, 1.416, 2.565], [2.659, 6.453, 6.693], [5.365, 0.533, 3.695], [7.683, 7.724, 7.832], [9.085, 7.981, 4.017], [6.446, 5.715, 9.444], [6.714, 9.228, 3.044], [10.956, 2.47, 8.484], [9.964, 1.055, 1.378], [7.871, 0.345, 4.502], [9.032, 9.824, 1.385], [10.74, 8.887, 10.63], [7.62, 7.153, 1.152], [0.625, 10.138, 1.713], [4.164, 2.797, 2.947], [0.575, 0.383, 10.405], [4.326, 6.745, 10.497], [2.407, 3.869, 6.201], [4.097, 0.758, 1.08], [3.913, 4.807, 8.581], [0.157, 6.183, 9.55], [9.347, 5.416, 11.205], [7.952, 1.651, 6.915], [3.229, 1.549, 4.831], [9.187, 0.054, 10.362], [3.12, 1.544, 10.119], [10.771, 0.404, 4.068], [5.355, 1.911, 6.378], [10.75, 1.204, 6.448], [5.531, 6.433, 6.749], [4.893, 8.632, 8.421], [7.417, 10.461, 8.255], [9.742, 2.878, 10.629], [5.14, 0.796, 8.548], [9.99, 10.075, 6.904], [6.331, 4.066, 7.345], [7.675, 3.399, 4.834], [5.507, 3.011, 9.781], [2.261, 4.594, 2.903], [5.26, 10.291, 6.113], [6.604, 0.916, 0.082], [7.356, 9.111, 5.704], [4.547, 10.146, 10.424], [1.632, 7.636, 3.051], [10.054, 3.649, 6.02], [7.829, 1.958, 9.332], [3.489, 4.297, 0.273]], "Sc": [[10.421, 4.313, 9.416], [9.096, 1.791, 5.233], [10.702, 6.954, 11.203]], "Ta": [[7.904, 5.088, 1.147], [4.105, 5.256, 6.776], [1.381, 1.905, 9.6], [1.747, 4.459, 1.035], [10.531, 10.5, 0.221], [3.736, 8.354, 9.936], [11.06, 1.892, 2.749], [6.418, 9.219, 7.451], [0.608, 3.037, 6.661], [1.143, 6.592, 7.951], [7.292, 5.748, 7.797], [4.95, 4.762, 10.354], [9.052, 4.695, 4.698], [0.1, 10.677, 5.67], [8.291, 8.41, 2.298], [2.742, 3.41, 4.321], [3.581, 0.92, 2.822], [8.451, 1.765, 0.006], [6.418, 2.259, 8.001], [2.139, 9.159, 2.077], [4.908, 0.722, 10.526], [6.479, 10.418, 4.509], [11.034, 7.426, 3.613]]}}, "run_times": ["melt and quench on the learned potential PET-MAD-S 1.6 (with VASP's single points, to correct its pressure), 6 runs (98 to 104 atoms): 4,521 to 7,981 s each on 4 vCPUs (Intel Xeon).", "r²SCAN+rVV10 relaxation in VASP, 6 runs (98 to 104 atoms): 3,252 to 10,303 s each on 16 vCPUs (AMD EPYC).", "r²SCAN response to a field in VASP, 4 runs (98 to 104 atoms): 2,107 to 4,803 s each on 16 vCPUs (AMD EPYC, Intel Xeon).", "r²SCAN+rVV10 force constants in VASP, 4 runs (98 to 104 atoms): 781 to 1,592 s each on 16 vCPUs (AMD EPYC, Intel Xeon).", "r²SCAN+rVV10 elastic constants in VASP, 5 runs (98 to 104 atoms): 1,306 to 2,772 s each on 16 vCPUs (AMD EPYC, Intel Xeon).", "HSE06 levels in VASP, 4 runs (98 to 104 atoms): 267 to 652 s each on 16 vCPUs (AMD EPYC, Intel Xeon).", "r²SCAN optical spectrum in VASP, 4 runs (98 to 104 atoms): 747 to 1,289 s each on 16 vCPUs (AMD EPYC, Intel Xeon).", "r²SCAN+rVV10 elastic constants in VASP, with no result: 1,381 s on 16 vCPUs (Intel Xeon)."]}